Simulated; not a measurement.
{"formula": "Sr2CdO2Cl2", "space_group": "C2/m", "property": "relaxed structure and formation energy", "method": {"name": "r²SCAN", "program": "dft", "known_error": "On oxides and halides in our tests, it missed measured formation enthalpies by 0.07 eV per atom and volumes by 1% on average. Its competing phases and elements may have used any of our builds. Put on one zero, their energies agreed within 0.13 meV per atom in nine of ten, but about one magnetic run in fifty ended in another state."}, "notes": ["A learned potential took the relaxation's first steps, and DFT finished it. No distortion of lower symmetry was looked for, except any that an order of spins or orbitals brings, so the crystal may be unstable against one.", "The hull is built from a list of measured and predicted phases of these elements, in the same method. Most of those were relaxed by a learned potential and then loosely by DFT, which in a few left the potential's cell as it was.", "The formation energy is relative to fcc Sr (ferromagnetic in r²SCAN, unlike the real metal; the moments lower that metal by about 8 meV per Sr atom), hcp Cd, O₂ molecules and Cl₂ molecules.", "Our list of phases has no other structure of this formula, so none was compared.", "The gap in r²SCAN is typically 20 to 30% too narrow, by our tests."], "values": {"formation_energy_eV_per_atom": -2.437, "energy_above_hull_meV_per_atom": 25, "cohesive_energy_eV_per_atom": 4.29, "band_gap_eV": 3.85, "gap_is_direct": false, "least_direct_gap_eV": 4.14, "density_g_per_cm3": 4.27, "volume_Å3_per_atom": 21.7, "magnetic_order": "none", "dimensions_of_bonding": 3, "is_polar": false, "nearest_neighbours_Å": {"Cd–O": 2.02, "Sr–O": 2.4, "Cd–Cl": 3.05}, "neighbours": {"Sr": "3 O (2 at 2.40 and 1 at 2.43 Å) and 5 Cl (2 at 3.16, 1 at 3.28 and 2 at 3.60 Å)", "Cd": "2 O at 2.02 Å (180° apart) and 4 Cl at 3.05 Å", "O": "1 Cd at 2.02 Å and 3 Sr (2 at 2.40 and 1 at 2.43 Å)", "Cl": "2 Cd at 3.05 Å and 5 Sr (2 at 3.16, 1 at 3.28 and 2 at 3.60 Å)"}, "shortest_distances_of_other_pairs_Å": {"Sr–Cd": 3.71, "Sr–Sr": 3.73, "Cd–Cd": 3.96}, "lowest_mixture_of_other_formulas": [{"formula": "Sr4OCl6", "space_group": "P6_3mc", "share_of_atoms": 0.524, "formation_energy_eV_per_atom": -2.928, "structure_is_from": "the Materials Project"}, {"formula": "SrCdO2", "space_group": "Pnma", "share_of_atoms": 0.381, "formation_energy_eV_per_atom": -2.124, "structure_is_by_analogy": true}, {"formula": "CdO", "space_group": "Fm-3m", "share_of_atoms": 0.095, "formation_energy_eV_per_atom": -1.257, "structure_is_from": "the Materials Project"}], "energy_above_that_mixture_meV_per_atom": 25}, "structure": {"cell": {"a": 12.226, "b": 3.958, "c": 7.394, "beta": 121.86}, "sites": [["Sr", "4i", 0.1981, 0, 0.7539], ["Cd", "2a", 0, 0, 0], ["O", "4i", 0.183, 0, 0.0684], ["Cl", "4i", 0.4228, 0, 0.6385]], "relaxed_in": "r²SCAN", "before_relaxation": {"source": "a calculated one, made by putting other elements into a structure from the Materials Project or the Crystallography Open Database and relaxing it with the learned potential PET-OMat", "space_group": "C2/m", "cell": {"a": 12.647, "b": 4.051, "c": 7.302, "beta": 121.28}, "sites": [["Sr", "4i", 0.2108, 0, 0.7569], ["Cd", "2a", 0, 0, 0], ["O", "4i", 0.1769, 0, 0.0569], ["Cl", "4i", 0.4126, 0, 0.626]]}}, "notes_on_the_results": {"notes": ["Through its 3 O and 5 Cl, Sr shares faces with 3 Sr and 1 Cd, edges with 6 Sr and 3 Cd, and corners with 4 Sr and 4 Cd. Through its 2 O and 4 Cl, Cd shares faces with 2 Sr, edges with 6 Sr and 2 Cd, and corners with 8 Sr.", "The relaxed crystal is itself among the listed phases, one from OQMD.", "No moments survive from a start with parallel spins.", "The band gap is indirect, from a point near k = (1.13, 0, −0.21) to Γ. The least direct gap lies at Γ. Here k is in the reciprocal axes of the conventional cell."]}, "run_times": {"relaxation_and_ground_state": ["The learned potential PET-MAD, first guess at the structure, which DFT may not use (7 atoms): 9 s on 4 vCPUs (AMD EPYC).", "r²SCAN single point, 2 runs (7 atoms): 9 s (60 k-points, spin-polarised) and 15 s (240 k-points) on 4 vCPUs.", "r²SCAN relaxation (7 atoms, 60 k-points, 5 steps): 7 s on 4 vCPUs (Intel Xeon 6975P-C).", "r²SCAN single point with band energies, 2 runs (7 atoms, 60 k-points): 5 s (bands at 16 k-points) and 7 s (bands at 112 k-points) on 4 vCPUs (AMD EPYC).", "Together these used 3.5 vCPU-minutes."]}}